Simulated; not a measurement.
{"formula": "La3Ag2Zn2Si4", "space_group": "Immm", "property": "relaxed structure and formation energy", "method": {"name": "r²SCAN", "program": "dft", "known_error": "On alloys and other crystals with few anions or none in our tests, it missed measured formation enthalpies by 0.05 eV per atom and volumes by 1.5% on average. Its competing phases and elements may have used any of our builds. Put on one zero, their energies agreed within 0.13 meV per atom in nine of ten, but about one magnetic run in fifty ended in another state."}, "notes": ["A learned potential took the relaxation's first steps, and DFT finished it. No distortion of lower symmetry was looked for, except any that an order of spins or orbitals brings, so the crystal may be unstable against one.", "The hull is built from a list of measured and predicted phases of these elements, in the same method. Most of those were relaxed by a learned potential and then loosely by DFT, which in a few left the potential's cell as it was.", "In our tests the cohesive energies of 22 transition metals missed by 0.4 eV per atom on average, and a compound carries its elements' errors in proportion.", "The states at the Fermi level are averaged over about 0.1 eV.", "A label such as La1 counts that element's sites, in the structure's order.", "The formation energy is relative to double hcp La, fcc Ag, hcp Zn and diamond Si.", "Our list of phases has no other structure of this formula, so none was compared."], "structure": {"cell": {"a": 4.268, "b": 4.345, "c": 25.279}, "sites": [["La", "2a", 0, 0, 0], ["La", "4j", 0.5, 0, 0.351], ["Ag", "4j", 0.5, 0, 0.0962], ["Zn", "4i", 0, 0, 0.2501], ["Si", "4i", 0, 0, 0.4528], ["Si", "4j", 0.5, 0, 0.1952]], "relaxed_in": "r²SCAN", "before_relaxation": {"source": "a calculated one from the Open Quantum Materials Database", "space_group": "Immm", "cell": {"a": 4.249, "b": 4.354, "c": 25.43}, "sites": [["La", "2a", 0, 0, 0], ["La", "4j", 0.5, 0, 0.351], ["Ag", "4j", 0.5, 0, 0.096], ["Zn", "4i", 0, 0, 0.2499], ["Si", "4i", 0, 0, 0.4533], ["Si", "4j", 0.5, 0, 0.1947]]}}, "values": {"formation_energy_eV_per_atom": -0.587, "energy_above_hull_meV_per_atom": 46, "cohesive_energy_eV_per_atom": 4.15, "band_gap_eV": 0.0, "states_at_fermi_level_per_eV_per_atom": 0.41, "unenhanced_sommerfeld_coefficient_mJ_per_K2_per_mol_of_atoms": 0.97, "density_g_per_cm3": 6.2, "volume_Å3_per_atom": 21.31, "magnetic_order": "none", "dimensions_of_bonding": 3, "is_polar": false, "nearest_neighbours_Å": {"Si–Si": 2.38, "Ag–Si": 2.5, "Zn–Si": 2.55, "La–Ag": 3.24, "La–Si": 3.26}, "neighbours": {"La1": "4 Ag at 3.24 Å and 8 Si at 3.27 Å", "La2": "6 Si (4 at 3.26 and 2 at 3.34 Å), 4 Ag at 3.32 Å and 4 Zn (2 at 3.33 and 2 at 3.35 Å) [1 more Si at 3.94 Å]", "Ag": "3 Si at 2.50 Å and 6 La (2 at 3.24 and 4 at 3.32 Å)", "Zn": "4 Si (2 at 2.55 and 2 at 2.58 Å), 4 Zn at 3.05 Å and 4 La (2 at 3.33 and 2 at 3.35 Å)", "Si1": "1 Si at 2.38 Å, 2 Ag at 2.50 Å and 6 La (4 at 3.27 and 2 at 3.34 Å)", "Si2": "1 Ag at 2.50 Å, 4 Zn (2 at 2.55 and 2 at 2.58 Å) and 4 La at 3.26 Å"}, "lowest_mixture_of_other_formulas": [{"formula": "La3Zn2Si4", "space_group": "C2/m", "share_of_atoms": 0.818, "formation_energy_eV_per_atom": -0.773, "structure_is_from": "Alexandria"}, {"formula": "Ag", "share_of_atoms": 0.182}], "energy_above_that_mixture_meV_per_atom": 46}, "notes_on_the_results": {"notes": ["No lower state came from starting with parallel or opposed spins."]}, "run_times": {"relaxation_and_ground_state": ["The learned potential PET-MAD, first guess at the structure, which DFT may not use (11 atoms): 9 s on 4 vCPUs (AMD EPYC).", "r²SCAN single point, 8 runs (11 atoms): from 20 s (200 k-points, light settings) to 45 s (400 k-points) on 4 vCPUs (Intel Xeon), summing to 4.2 min.", "r²SCAN single point, 4 runs (22 atoms, spin-polarised, light settings): from 29 s to 38 s (both of those: 64 k-points) on 16 vCPUs (Intel Xeon), summing to 2.2 min.", "r²SCAN relaxation (11 atoms, 144 k-points, 5 steps): 14 s on 16 vCPUs (Intel Xeon).", "r²SCAN single point with band energies (11 atoms, 200 k-points, bands at 171 k-points): 40 s on 16 vCPUs (Intel Xeon).", "Together these used 67 vCPU-minutes."]}}